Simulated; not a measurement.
{"formula": "MgCdS2", "space_group": "I4_1/amd", "property": "spin–orbit splittings at the band edges", "method": {"name": "r²SCAN with spin–orbit coupling", "program": "dft", "known_error": "In our tests on 11 semiconductors with no atom heavier than tellurium, r²SCAN's split-off energies were typically 5% under the measured ones (in Carrier and Wei, arXiv:cond-mat/0403409), while its gaps are usually too narrow, and its spin splittings have had only one test against measurement (Sakano et al., arXiv:1205.3005)."}, "notes": ["The bands, and so the gap, were made self-consistent with spin–orbit coupling, with no atom moved.", "The crystal has an inversion, which with time reversal keeps every level twofold, so no band's spins are split.", "Coordinates of k are in the reciprocal axes of the conventional cell.", "The remaining notes are on the crystal's structure and ground state.", "The gap in r²SCAN is typically 20 to 30% too narrow, by our tests."], "caution": "The crystal's structure or ground state is in some doubt; see the notes after the results.", "structure": {"origin_choice": 2, "cell": {"a": 5.338, "c": 10.713}, "sites": [["Mg", "4a", 0, 0.75, 0.125], ["Cd", "4b", 0, 0.25, 0.375], ["S", "8e", 0, 0.25, 0.1173]], "relaxed_in": "r²SCAN", "starting_structure": "a calculated one from the Alexandria database"}, "values": {"r²SCAN_gap_without_the_coupling_eV": 1.39, "r²SCAN_gap_with_the_coupling_eV": 1.38, "valence_top_at": "near k = (0.49, 0.48, 0.36)", "conduction_bottom_at": "Γ", "valence_spin_splitting_meV": 0, "valence_spin_splitting_coefficient_α_eV_Å": 0, "conduction_spin_splitting_meV": 0, "conduction_spin_splitting_coefficient_α_eV_Å": 0}, "ground_state": {"method": "r²SCAN", "program": "dft", "energy_above_hull_meV_per_atom": 61, "magnetic_order": "none"}, "notes_on_the_results": {"notes": ["Without the coupling, neither edge is a threefold level that lies clear of the other bands, so no split-off energy is given.", "The remaining notes are on the crystal's structure and ground state.", "Another structure of this formula, one built by analogy in space group P-4m2, lies 43 meV per atom below the crystal."]}, "run_times": {"this_property": ["r²SCAN+SOC single point with band energies (8 atoms, 75 k-points, with a search for the band edges over many further k-points): 6 s on 16 vCPUs (AMD EPYC)."]}}